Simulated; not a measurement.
{"series": "Ions by the loss of X from SiBrIX, in the gas", "what_changes": "the ligand X", "about": "These values are gathered from the members' own records, and the series may have further members that aren't given here. A pair of members is compared in the methods that have both. The methods disagree on it if two put it in opposite orders, each by more than any stated margin, and it's otherwise too close to tell if one is within that margin. Signs are counted likewise. A percentage is null where the mean size is within the margin. Agreement between methods doesn't show that they're right.", "quantities": [{"quantity": "the threshold at 0 K of dissociative attachment, with the electron on what is lost, in eV", "methods_and_checks": ["A threshold is the least energy that an electron has to bring for the parts at rest, with no barrier or resonance calculated, and a negative one means that the step gives out energy. Single points in PySCF, in a triple-zeta basis with diffuse functions (quadruple zeta for CCSD(T)), on ωB97X-D3(BJ) structures, with a shared spin–orbit shift and, unless the value is vertical, zero-point energy. A member may never have been made. Each ion has the lowest form that any start reached. Other isomers weren't searched for, and may lie lower. Thresholds of attachment aren't checked against measurements."], "members": [{"member": "e⁻ + SiHBrI → SiBrI + H⁻ (X = H)", "ωB97M-V": 1.19, "PBE0-D3(BJ)": 1.54, "r²SCAN-D4": 1.57, "B2GP-PLYP-D3(BJ)": 1.54, "CCSD(T)": 1.34}, {"member": "e⁻ + SiFBrI → SiBrI + F⁻ (X = F)", "ωB97M-V": 1.22, "PBE0-D3(BJ)": 1.44, "r²SCAN-D4": 1.61, "B2GP-PLYP-D3(BJ)": 1.32, "CCSD(T)": 1.32}, {"member": "e⁻ + SiClBrI → SiBrI + Cl⁻ (X = Cl)", "ωB97M-V": -0.77, "PBE0-D3(BJ)": -0.47, "r²SCAN-D4": -0.4, "B2GP-PLYP-D3(BJ)": -0.6, "CCSD(T)": -0.68}], "agreement": {"margin": 0.05, "all methods": {"on_each_member's_sign": {"agree": 3, "disagree": 0}, "on_each_pair's_order": {"agree": 2, "disagree": 0, "too_close_to_tell": 1}}, "PBE0-D3(BJ) against ωB97M-V": {"on_each_member's_sign": {"agree": 3, "disagree": 0}, "on_each_pair's_order": {"agree": 2, "disagree": 0, "too_close_to_tell": 1}, "mean_difference": 0.29, "mean_absolute_difference_as_percent_of_the_mean_size": 27.4, "mean_absolute_difference_in_changes_between_members_as_percent_of_their_mean_size": 6.5}, "r²SCAN-D4 against ωB97M-V": {"on_each_member's_sign": {"agree": 3, "disagree": 0}, "on_each_pair's_order": {"agree": 2, "disagree": 0, "too_close_to_tell": 1}, "mean_difference": 0.38, "mean_absolute_difference_as_percent_of_the_mean_size": 35.8, "mean_absolute_difference_in_changes_between_members_as_percent_of_their_mean_size": 1.0}, "B2GP-PLYP-D3(BJ) against ωB97M-V": {"on_each_member's_sign": {"agree": 3, "disagree": 0}, "on_each_pair's_order": {"agree": 2, "disagree": 0, "too_close_to_tell": 1}, "mean_difference": 0.207, "mean_absolute_difference_as_percent_of_the_mean_size": 19.5, "mean_absolute_difference_in_changes_between_members_as_percent_of_their_mean_size": 12.6}, "CCSD(T) against ωB97M-V": {"on_each_member's_sign": {"agree": 3, "disagree": 0}, "on_each_pair's_order": {"agree": 2, "disagree": 0, "too_close_to_tell": 1}, "mean_difference": 0.113, "mean_absolute_difference_as_percent_of_the_mean_size": 10.7, "mean_absolute_difference_in_changes_between_members_as_percent_of_their_mean_size": 3.0}}}, {"quantity": "the threshold at 0 K of dissociative ionisation, in eV", "methods_and_checks": ["A threshold is the least energy that an electron has to bring for the parts at rest, with no barrier or resonance calculated, and a negative one means that the step gives out energy. Single points in PySCF, in a triple-zeta basis with diffuse functions (quadruple zeta for CCSD(T)), on ωB97X-D3(BJ) structures, with a shared spin–orbit shift and, unless the value is vertical, zero-point energy. A member may never have been made. Each ion has the lowest form that any start reached. Other isomers weren't searched for, and may lie lower. The check that follows covers only the members that are marked as within it. On 16 measured thresholds of dissociative ionisation (of halomethanes, three hydrides and three carbonyls), ωB97M-V is off by a mean of 0.25 eV (2.1%), which passes the limit of 3% that was set beforehand, as do its trends."], "members": [{"member": "e⁻ + SiHBrI → SiBrI⁺ + H + 2 e⁻ (X = H)", "ωB97M-V": 10.94, "PBE0-D3(BJ)": 10.94, "r²SCAN-D4": 10.96, "B2GP-PLYP-D3(BJ)": 10.89, "CCSD(T)": 11.0}, {"member": "e⁻ + SiFBrI → SiBrI⁺ + F + 2 e⁻ (X = F)", "ωB97M-V": 13.55, "PBE0-D3(BJ)": 13.48, "r²SCAN-D4": 13.6, "B2GP-PLYP-D3(BJ)": 13.52, "CCSD(T)": 13.61}, {"member": "e⁻ + SiClBrI → SiBrI⁺ + Cl + 2 e⁻ (X = Cl)", "ωB97M-V": 11.81, "PBE0-D3(BJ)": 11.87, "r²SCAN-D4": 11.88, "B2GP-PLYP-D3(BJ)": 11.75, "CCSD(T)": 11.79}], "agreement": {"margin": 0.05, "all methods": {"on_each_member's_sign": {"agree": 3, "disagree": 0}, "on_each_pair's_order": {"agree": 3, "disagree": 0}}, "PBE0-D3(BJ) against ωB97M-V": {"on_each_member's_sign": {"agree": 3, "disagree": 0}, "on_each_pair's_order": {"agree": 3, "disagree": 0}, "mean_difference": -0.00333, "mean_absolute_difference_as_percent_of_the_mean_size": 0.4, "mean_absolute_difference_in_changes_between_members_as_percent_of_their_mean_size": 5.0}, "r²SCAN-D4 against ωB97M-V": {"on_each_member's_sign": {"agree": 3, "disagree": 0}, "on_each_pair's_order": {"agree": 3, "disagree": 0}, "mean_difference": 0.0467, "mean_absolute_difference_as_percent_of_the_mean_size": 0.4, "mean_absolute_difference_in_changes_between_members_as_percent_of_their_mean_size": 1.9}, "B2GP-PLYP-D3(BJ) against ωB97M-V": {"on_each_member's_sign": {"agree": 3, "disagree": 0}, "on_each_pair's_order": {"agree": 3, "disagree": 0}, "mean_difference": -0.0467, "mean_absolute_difference_as_percent_of_the_mean_size": 0.4, "mean_absolute_difference_in_changes_between_members_as_percent_of_their_mean_size": 1.1}, "CCSD(T) against ωB97M-V": {"on_each_member's_sign": {"agree": 3, "disagree": 0}, "on_each_pair's_order": {"agree": 3, "disagree": 0}, "mean_difference": 0.0333, "mean_absolute_difference_as_percent_of_the_mean_size": 0.4, "mean_absolute_difference_in_changes_between_members_as_percent_of_their_mean_size": 3.1}}}, {"quantity": "the threshold at 0 K of dissociative attachment, with the electron on what remains, in eV", "methods_and_checks": ["A threshold is the least energy that an electron has to bring for the parts at rest, with no barrier or resonance calculated, and a negative one means that the step gives out energy. Single points in PySCF, in a triple-zeta basis with diffuse functions (quadruple zeta for CCSD(T)), on ωB97X-D3(BJ) structures, with a shared spin–orbit shift and, unless the value is vertical, zero-point energy. A member may never have been made. Each ion has the lowest form that any start reached. Other isomers weren't searched for, and may lie lower. Thresholds of attachment aren't checked against measurements."], "members": [{"member": "e⁻ + SiHBrI → SiBrI⁻ + H (X = H)", "ωB97M-V": 0.41, "PBE0-D3(BJ)": 0.4, "r²SCAN-D4": 0.49, "B2GP-PLYP-D3(BJ)": 0.45, "CCSD(T)": 0.43}, {"member": "e⁻ + SiFBrI → SiBrI⁻ + F (X = F)", "ωB97M-V": 3.02, "PBE0-D3(BJ)": 2.95, "r²SCAN-D4": 3.14, "B2GP-PLYP-D3(BJ)": 3.08, "CCSD(T)": 3.04}, {"member": "e⁻ + SiClBrI → SiBrI⁻ + Cl (X = Cl)", "ωB97M-V": 1.28, "PBE0-D3(BJ)": 1.34, "r²SCAN-D4": 1.41, "B2GP-PLYP-D3(BJ)": 1.32, "CCSD(T)": 1.22}], "agreement": {"margin": 0.05, "all methods": {"on_each_member's_sign": {"agree": 3, "disagree": 0}, "on_each_pair's_order": {"agree": 3, "disagree": 0}}, "PBE0-D3(BJ) against ωB97M-V": {"on_each_member's_sign": {"agree": 3, "disagree": 0}, "on_each_pair's_order": {"agree": 3, "disagree": 0}, "mean_difference": -0.00667, "mean_absolute_difference_as_percent_of_the_mean_size": 3.0, "mean_absolute_difference_in_changes_between_members_as_percent_of_their_mean_size": 5.0}, "r²SCAN-D4 against ωB97M-V": {"on_each_member's_sign": {"agree": 3, "disagree": 0}, "on_each_pair's_order": {"agree": 3, "disagree": 0}, "mean_difference": 0.11, "mean_absolute_difference_as_percent_of_the_mean_size": 7.0, "mean_absolute_difference_in_changes_between_members_as_percent_of_their_mean_size": 1.9}, "B2GP-PLYP-D3(BJ) against ωB97M-V": {"on_each_member's_sign": {"agree": 3, "disagree": 0}, "on_each_pair's_order": {"agree": 3, "disagree": 0}, "mean_difference": 0.0467, "mean_absolute_difference_as_percent_of_the_mean_size": 3.0, "mean_absolute_difference_in_changes_between_members_as_percent_of_their_mean_size": 0.8}, "CCSD(T) against ωB97M-V": {"on_each_member's_sign": {"agree": 3, "disagree": 0}, "on_each_pair's_order": {"agree": 3, "disagree": 0}, "mean_difference": -0.00667, "mean_absolute_difference_as_percent_of_the_mean_size": 2.1, "mean_absolute_difference_in_changes_between_members_as_percent_of_their_mean_size": 3.1}}}]}